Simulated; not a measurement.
{"formula": "Ni8B2As", "space_group": "C2/m", "property": "Bader charges", "method": {"name": "r²SCAN, with Bader's analysis of the density", "program": "our DFT code", "known_error": "In our tests on over 100 crystals, our DFT code's and VASP's mean charges of an element differed by 0.01 e in the median, and by about 0.3 e at most, in perchlorates, where our DFT code's match a calculation with all the electrons."}, "notes": ["Sites are numbered by element in the order of the structure's list, and are given only where an element's atoms differ by 0.05 e or more.", "A Bader charge is not an oxidation state: in a salt it's usually smaller, and in an alloy it also counts how the atoms share the space.", "Our own script averages the atoms' charges, and gives any maximum of the density on a bond between two like atoms of a non-metal or metalloid to those atoms.", "Electrons between the atoms, as in an electride, count as an atom's unless the density has a maximum there."], "structure": {"cell": {"a": 12.976, "b": 3.386, "c": 5.302, "beta": 109.43}, "sites": [["Ni", "4i", 0.0967, 0, 0.4783], ["Ni", "4i", 0.1793, 0, 0.9603], ["Ni", "4i", 0.2954, 0, 0.6767], ["Ni", "4i", 0.4594, 0, 0.2492], ["B", "4i", 0.3101, 0, 0.3052], ["As", "2a", 0, 0, 0]], "relaxed_in": "r²SCAN", "starting_structure": "a calculated one from the Alexandria database"}, "values": {"mean_charges_e": {"Ni": 0.08, "B": -0.22, "As": -0.19}, "charges_of_unlike_sites_e": {"Ni1": 0.07, "Ni2": 0.06, "Ni3": 0.14, "Ni4": 0.03}, "mean_basin_volumes_Å3": {"Ni": 10.1, "B": 7.3, "As": 14.5}}, "ground_state": {"method": "r²SCAN", "program": "our DFT code", "energy_above_hull_meV_per_atom": 73, "magnetic_order": "none"}, "run_times": {"this_property": ["Our DFT code, r²SCAN single point with Bader charges (11 atoms, 800 k-points): 25 s on 16 vCPUs (AMD EPYC)."]}}